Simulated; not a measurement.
{"material": "amorphous SiO₂/largely crystalline HfO₂ with an oxide layer of 50% Bi and 50% Sc, at 3.6×10¹⁴ cations/cm²", "family": "thinner and thicker dipole layers between amorphous silica and largely crystalline hafnia", "design": {"dopant": "Sc", "codopant": "Bi", "share": 50, "cations": 4}, "added_cations_1e14_per_cm2": {"Bi": 1.81, "Sc": 1.81}, "method": "Learned potentials made this structure. NEP89 quenched the two films, and PET-MAD relaxed them, and then, with every mass set to 25 u, melted the middle of the stack at 5000 K, held it at 3200 K for 4.5 ps, cooled it to 1400 K in 9 ps and then to 100 K, and relaxed it. r²SCAN at 500 eV (PAW, Γ point, dipole correction) then relaxed it for up to 12 steps, towards 0.12 eV/Å. Atoms tagged 0 stayed where the potentials put them, and those tagged 2 moved as one body. The undoped stacks' and crystalline oxides' values were calculated beforehand in the DFT code, with the same PAW files. A threshold shift is the vacuum step of a blank, which is the same stack with a layer of HfO₂, less this stack's. The blank's layer has as many cations as this one. What HSE06 adds to the blank is taken from a blank with eight. No cell was tested for whether bonds still join the silica to the hafnia.", "check_against_measurements": "At this dose the method failed its check. With La, Al and Y, mean shifts from the blank were 0.165 V off, where predicting no shift gives 0.166, though the three came out in the measured order. From the stack with no layer, which wasn't the check's zero, they were 0.05 V off. The measured values were interpolated or scaled from other doses, and the other elements and quantities are unchecked at this one. No measured shift was compared for Bi. Measured with Sc alone, in other stacks: −0.05 V for a whole film of its oxide, with fixed charge taken out (Adachi et al., ECS Transactions 11(4), 157, 2007).", "limits": "There is no silicon channel, gate metal or fixed charge, and the layer was put at the interface by hand. The potentials have no explicit long-range electrostatics. PET-MAD's energies favour large dipoles more than r²SCAN's do, so it probably exaggerates differences between layers. The slab's free faces can set its gap. The melt's height is fixed by an assumed volume for each oxide, which the added thickness mostly repeats.", "note": "This is one small glass. Its step scatters from glass to glass by 0.6 to 1.2 V, depending on the layer, so only the mean of many is a prediction. A state's shares are as the DFT code divides it among the atoms, and another division would give other shares.", "zero_of_the_shifts": "The blank only adds HfO₂ to HfO₂, which should shift nothing, yet its vacuum step lies 0.21 ± 0.05 V from that of the stack with no layer, for an unknown cause. So the zero of these shifts is unsure by about that much, and those from the blank were mostly more negative than the measured ones.", "threshold_shift_of_all_cells_V": {"mean": -0.332, "standard_error": 0.062, "cells": 126, "mean_from_the_stack_with_no_layer": -0.119}, "r2SCAN": {"vacuum_step_hafnia_less_silica_eV": -1.518, "slab_gap_eV": 2.864, "highest_filled_state_shares": {"O": 0.92, "Si": 0.0, "Hf": 0.08, "Sc": 0.0, "Bi": 0.0}, "lowest_empty_state_shares": {"O": 0.39, "Si": 0.01, "Hf": 0.03, "Sc": 0.01, "Bi": 0.56}, "threshold_shift_V": -0.3, "largest_force_left_eV_per_angstrom": 0.056, "dopants": {"Bi": {"effective_coordination_number": 3.57, "oxygen_bond_angstrom": 2.208, "share_of_its_oxygens_on_Si": 0.5, "share_of_its_oxygens_on_Hf": 0.5}, "Sc": {"effective_coordination_number": 4.34, "oxygen_bond_angstrom": 2.06, "share_of_its_oxygens_on_Si": 0.22, "share_of_its_oxygens_on_Hf": 0.89}}, "Si_O_Si_bridges": 42, "oxygens_on_one_Si": 11, "O_O_bonds": 0}, "structure_from_the_learned_potentials": {"cell_angstrom": [10.5, 10.5, 28.0], "elements": "O O O Si O O Si Si O O O O O O Si O O Si Si O O O Si O O Si Si Si Si O O O Si Si O O O O O O O O O Si O Si O O O O O O Si Si Si O Si O Si O Si O O Si O Si Si O O O O O O O Hf Hf O O O Hf O O O Hf O Hf Hf O O O O Hf O Hf O O Hf O Hf O Hf O O Hf O Hf O O O O O O Hf O O O O Hf Hf Hf O O O O O Hf O Hf O O O Hf Hf Hf O O Hf O Hf O O O O O Sc O O Sc O Bi Bi O O O", "tags": "0101010001001100011110011111000000101000011100110011001110000000111100112121111221111222211111112111122221221222211122112221111212112112212211211111111111", "positions_angstrom": [[1.491, 1.993, 8.884], [2.911, 3.226, 10.894], [9.067, 2.102, 5.378], [6.572, 9.524, 14.012], [9.126, 8.83, 7.535], [3.658, 5.742, 11.493], [10.117, 4.784, 8.259], [3.852, 3.66, 6.547], [1.049, 8.034, 7.602], [5.269, 8.6, 10.115], [8.272, 7.332, 5.535], [5.706, 0.946, 8.105], [7.363, 2.228, 9.66], [0.353, 10.127, 9.135], [5.2, 6.271, 7.161], [8.322, 10.027, 5.34], [3.523, 3.583, 8.107], [0.626, 0.997, 9.927], [3.904, 4.231, 11.977], [3.257, 4.063, 13.444], [9.647, 8.806, 12.208], [2.605, 4.09, 5.634], [10.39, 8.672, 8.538], [1.644, 0.815, 11.247], [7.651, 7.738, 10.812], [8.33, 2.298, 10.957], [6.645, 8.986, 10.847], [9.852, 4.712, 11.38], [1.323, 4.971, 6.009], [8.034, 4.657, 5.731], [4.728, 7.453, 6.155], [4.507, 6.543, 8.609], [7.152, 0.854, 8.856], [3.943, 8.838, 6.451], [2.847, 7.861, 10.353], [4.949, 4.838, 6.457], [10.334, 4.756, 9.824], [9.481, 3.463, 7.555], [6.614, 1.457, 5.659], [8.233, 0.871, 7.637], [0.058, 4.29, 5.269], [7.295, 10.146, 9.903], [5.309, 3.501, 11.953], [4.049, 7.968, 9.278], [1.112, 4.947, 7.637], [1.286, 8.006, 5.99], [9.776, 1.651, 10.494], [3.81, 1.325, 9.887], [4.82, 10.1, 6.024], [6.773, 6.34, 7.422], [6.764, 3.751, 14.336], [10.07, 7.728, 9.789], [9.26, 3.594, 5.938], [5.319, 1.043, 6.514], [2.961, 2.6, 9.242], [5.086, 9.761, 14.756], [3.126, 1.471, 11.377], [9.29, 6.03, 7.62], [9.034, 8.709, 5.911], [0.013, 8.662, 5.261], [8.076, 6.075, 6.538], [2.578, 8.879, 5.601], [1.52, 6.485, 5.512], [8.101, 0.973, 6.014], [6.413, 9.416, 12.396], [2.938, 7.186, 11.836], [9.23, 7.644, 11.179], [9.446, 6.195, 11.861], [3.565, 8.89, 8.03], [4.25, 2.17, 6.118], [3.879, 1.32, 12.765], [7.603, 1.604, 12.192], [6.863, 5.296, 22.032], [8.505, 3.842, 11.358], [4.151, 5.533, 22.132], [4.368, 8.264, 18.57], [7.53, 2.172, 16.72], [1.37, 5.203, 16.755], [3.753, 8.026, 12.941], [4.267, 1.631, 22.172], [8.175, 0.182, 22.174], [1.916, 7.267, 15.161], [4.898, 3.705, 17.531], [8.843, 5.476, 18.369], [5.567, 0.86, 18.286], [6.932, 7.224, 21.346], [1.369, 3.489, 20.563], [5.229, 7.246, 22.565], [10.449, 3.414, 22.151], [0.834, 10.023, 18.784], [0.23, 8.712, 16.641], [1.484, 10.356, 16.865], [2.821, 1.425, 16.964], [6.15, 2.229, 13.37], [8.213, 1.244, 19.84], [2.162, 10.226, 14.88], [9.525, 9.004, 21.967], [0.031, 7.024, 18.697], [1.251, 3.222, 17.064], [7.59, 3.849, 19.0], [8.94, 1.919, 18.072], [7.991, 7.982, 22.739], [8.278, 6.106, 20.201], [9.141, 5.033, 21.726], [5.658, 1.88, 20.739], [6.414, 0.322, 16.532], [2.681, 2.04, 21.09], [4.861, 5.32, 20.317], [2.647, 7.047, 19.045], [2.297, 4.946, 21.569], [2.946, 10.423, 22.331], [8.45, 8.937, 20.257], [6.353, 3.802, 20.584], [0.472, 4.053, 12.315], [3.408, 9.589, 19.995], [2.296, 3.312, 18.771], [10.224, 6.693, 22.212], [4.14, 8.86, 21.801], [3.718, 8.241, 14.93], [9.466, 8.879, 18.326], [4.598, 3.581, 22.646], [5.459, 10.441, 22.292], [7.986, 3.22, 21.63], [1.689, 2.9, 15.108], [7.537, 5.325, 16.687], [6.401, 3.72, 16.271], [7.186, 0.466, 14.475], [9.352, 1.725, 21.509], [8.316, 10.375, 17.532], [0.173, 0.276, 22.119], [5.508, 6.766, 18.205], [6.563, 7.21, 16.52], [6.795, 0.04, 20.666], [1.554, 7.089, 17.301], [8.279, 7.435, 17.712], [2.844, 7.274, 22.027], [1.654, 0.144, 20.598], [5.148, 1.915, 15.349], [1.261, 6.751, 20.82], [5.766, 8.695, 20.398], [0.23, 1.816, 19.98], [10.495, 4.982, 20.131], [0.803, 8.72, 20.935], [3.012, 8.747, 17.056], [4.115, 2.21, 18.325], [5.786, 9.026, 17.22], [7.263, 8.336, 14.863], [3.209, 1.551, 14.799], [0.121, 1.405, 16.996], [0.556, 8.572, 13.814], [1.392, 4.834, 14.061], [1.446, 7.058, 12.472], [4.879, 6.808, 15.477], [9.862, 3.748, 17.708]]}, "structure_after_r2SCAN": {"cell_angstrom": [10.5, 10.5, 28.0], "elements": "O O O Si O O Si Si O O O O O O Si O O Si Si O O O Si O O Si Si Si Si O O O Si Si O O O O O O O O O Si O Si O O O O O O Si Si Si O Si O Si O Si O O Si O Si Si O O O O O O O Hf Hf O O O Hf O O O Hf O Hf Hf O O O O Hf O Hf O O Hf O Hf O Hf O O Hf O Hf O O O O O O Hf O O O O Hf Hf Hf O O O O O Hf O Hf O O O Hf Hf Hf O O Hf O Hf O O O O O Sc O O Sc O Bi Bi O O O", "tags": "0101010001001100011110011111000000101000011100110011001110000000111100112121111221111222211111112111122221221222211122112221111212112112212211211111111111", "positions_angstrom": [[1.491, 1.993, 8.884], [2.903, 3.172, 10.872], [9.067, 2.102, 5.378], [6.402, 9.522, 13.887], [9.126, 8.83, 7.535], [3.417, 5.662, 11.731], [10.117, 4.784, 8.259], [3.852, 3.66, 6.547], [1.049, 8.034, 7.602], [5.121, 8.654, 10.125], [8.272, 7.332, 5.535], [5.706, 0.946, 8.105], [7.378, 2.206, 9.68], [0.357, 10.122, 9.13], [5.2, 6.271, 7.161], [8.322, 10.027, 5.34], [3.523, 3.583, 8.107], [0.623, 0.992, 9.919], [3.88, 4.135, 11.985], [3.305, 3.707, 13.438], [9.335, 8.827, 12.091], [2.605, 4.09, 5.634], [10.39, 8.672, 8.538], [1.659, 0.762, 11.218], [7.484, 7.662, 10.642], [8.33, 2.279, 10.988], [6.556, 8.966, 10.757], [9.804, 4.752, 11.376], [1.323, 4.971, 6.009], [8.034, 4.657, 5.731], [4.728, 7.453, 6.155], [4.507, 6.543, 8.609], [7.152, 0.854, 8.856], [3.943, 8.838, 6.451], [2.74, 7.688, 10.231], [4.949, 4.838, 6.457], [10.316, 4.766, 9.829], [9.481, 3.463, 7.555], [6.614, 1.457, 5.659], [8.233, 0.871, 7.637], [0.058, 4.29, 5.269], [7.266, 10.104, 9.844], [5.326, 3.518, 11.833], [3.988, 7.939, 9.255], [1.112, 4.947, 7.637], [1.286, 8.006, 5.99], [9.782, 1.625, 10.531], [3.808, 1.294, 9.817], [4.82, 10.1, 6.024], [6.773, 6.34, 7.422], [6.462, 3.688, 14.404], [10.005, 7.727, 9.768], [9.26, 3.594, 5.938], [5.319, 1.043, 6.514], [2.959, 2.59, 9.223], [4.894, 9.78, 14.552], [3.151, 1.394, 11.314], [9.29, 6.03, 7.62], [9.034, 8.709, 5.911], [0.013, 8.662, 5.261], [8.076, 6.075, 6.538], [2.578, 8.879, 5.601], [1.52, 6.485, 5.512], [8.101, 0.973, 6.014], [6.335, 9.436, 12.281], [2.722, 7.17, 11.763], [9.049, 7.618, 11.075], [9.268, 6.203, 11.81], [3.565, 8.89, 8.03], [4.25, 2.17, 6.118], [3.94, 1.235, 12.674], [7.568, 1.618, 12.218], [6.374, 5.344, 21.764], [8.509, 3.817, 11.373], [3.662, 5.581, 21.864], [4.044, 8.281, 18.348], [7.193, 2.116, 16.687], [0.988, 5.234, 16.464], [3.476, 8.129, 12.803], [3.778, 1.679, 21.903], [7.686, 0.23, 21.906], [1.642, 7.359, 14.955], [4.65, 3.484, 17.79], [8.448, 5.456, 18.153], [5.233, 0.612, 18.278], [6.443, 7.272, 21.077], [0.88, 3.537, 20.294], [4.74, 7.294, 22.296], [9.96, 3.462, 21.883], [0.387, 10.109, 18.518], [-0.094, 8.714, 16.424], [1.171, 10.374, 16.608], [2.507, 1.41, 16.846], [6.029, 2.201, 13.324], [7.755, 1.284, 19.585], [1.968, 10.319, 14.682], [9.036, 9.052, 21.699], [-0.293, 7.043, 18.501], [0.887, 3.244, 16.863], [7.138, 3.956, 18.749], [8.723, 1.801, 17.875], [7.502, 8.03, 22.47], [7.789, 6.154, 19.932], [8.652, 5.081, 21.457], [5.169, 1.928, 20.47], [6.091, 0.296, 16.407], [2.192, 2.088, 20.821], [4.372, 5.368, 20.049], [2.291, 7.098, 18.793], [1.808, 4.994, 21.3], [2.457, 10.471, 22.063], [7.961, 8.985, 19.988], [5.864, 3.85, 20.315], [0.435, 4.165, 12.342], [2.932, 9.682, 19.721], [1.888, 3.351, 18.559], [9.735, 6.741, 21.943], [3.651, 8.908, 21.533], [3.47, 8.341, 14.788], [9.112, 8.841, 18.112], [4.109, 3.629, 22.378], [4.97, 10.489, 22.023], [7.497, 3.268, 21.362], [1.46, 2.95, 14.957], [7.169, 5.304, 16.477], [6.05, 3.648, 16.368], [6.983, 0.463, 14.418], [8.863, 1.773, 21.24], [8.014, 10.337, 17.311], [-0.316, 0.324, 21.85], [5.145, 6.752, 17.965], [6.233, 7.161, 16.277], [6.306, 0.088, 20.397], [1.212, 7.124, 17.068], [7.947, 7.411, 17.461], [2.355, 7.322, 21.759], [1.165, 0.192, 20.33], [4.891, 1.869, 15.397], [0.772, 6.799, 20.552], [5.276, 8.743, 20.13], [-0.26, 1.866, 19.682], [9.995, 5.01, 19.858], [0.314, 8.768, 20.666], [2.681, 8.792, 16.842], [3.724, 1.985, 18.382], [5.421, 8.97, 16.941], [7.042, 8.295, 14.702], [3.015, 1.64, 14.659], [-0.178, 1.417, 16.654], [0.359, 8.665, 13.57], [1.536, 4.888, 13.984], [1.188, 7.143, 12.27], [4.54, 6.801, 15.222], [9.495, 3.711, 17.508]]}, "run_times": ["melt and quench of 2 cells with the learned potential PET-MAD, 64 runs (154 atoms): 2,175 to 4,203 s each on 4 vCPUs (AMD EPYC, Intel Xeon).", "r²SCAN relaxation, 128 runs (154 atoms): 75 to 1,168 s each on 16 vCPUs (AMD EPYC, Intel Xeon).", "HSE06 single point, 4 runs (154 atoms): 345 to 671 s each on 16 vCPUs (AMD EPYC, Intel Xeon)."]}